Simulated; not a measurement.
{"formula": "SnO", "space_group": "Pmn2_1", "property": "point defect", "of": {"defect": "interstitial O"}, "method": {"name": "r²SCAN+rVV10 supercell at one k-point, searched from several starting structures in PBEsol, corrected for its size, and set against HSE06's band edges", "program": "VASP 6.6.1, with our DFT code for the band edges and the permittivity, and pydefect 0.10.1 for the correction"}, "notes": ["Charges from +2 to −2 were calculated, in a supercell of 48 atoms whose images lie 9.9 Å apart. There, at one mean-value k-point, away from Γ, VASP relaxed 20 defect structures with PBEsol, and then, with r²SCAN+rVV10, the best at each charge that the defect held. A relaxation stops, often at its first step in the second functional, once it is predicted to gain under 4 meV more in the first or 8 meV in the second, and that gain is counted. One that runs out of steps may have up to 50 meV left. The size correction (after Kumagai and Oba) uses a static permittivity of 9.5 to 13.9 by axis.", "Only the nearest neighbours are listed, so longer bonds may be left out.", "The remaining notes are on the crystal's structure and ground state.", "A real form can lie above another if it is made at high pressure or temperature. DFT can also misrank two forms, as r²SCAN puts rutile above anatase, and hcp Co above bcc.", "The gap in r²SCAN+rVV10 is typically 20 to 30% too narrow, by our tests."], "caution": "Some of these results are doubtful; see the notes after them.", "structure": {"cell": {"a": 3.303, "b": 5.757, "c": 4.001}, "sites": [["Sn", "2a", 0, 0.2295, 0], ["O", "2a", 0, 0.8936, 0.2156]], "relaxed_in": "r²SCAN+rVV10", "starting_structure": "a calculated one from the Materials Project"}, "values": {"stable_charges": null, "transition_levels": null, "formation_energy_with_fermi_level_at_valence_band_top_eV": null, "formation_energy_with_fermi_level_in_mid_gap_eV": null}, "ground_state": {"method": "r²SCAN+rVV10", "program": "our DFT code", "energy_above_hull_meV_per_atom": 130, "magnetic_order": "none"}, "notes_on_the_results": {"notes": ["The band edges are HSE06's, by our DFT code, 2.1 eV apart. Aligned by the mean electrostatic potential, HSE06's valence-band top lies 0.27 eV below r²SCAN+rVV10's, and its conduction-band bottom 0.16 eV above r²SCAN+rVV10's, whose gap is 1.65 eV with the supercell's settings. These values leave out spin–orbit coupling, which narrows the ground state's gap by 0.08 eV. Unless it is said below, a deep level stays put while those edges move, so its depth changes by that edge's shift.", "The defect's levels aren't settled, since at a charge of +2 the whole cell rearranged. Started from the same rearrangement, the perfect supercell gains nothing that matters in PBEsol, so the rearrangement is the defect's own, and reaches too far for this cell.", "The study goes on without counting those runs of the defect, so none of the numbers below is settled. As the Fermi level rises through the gap, the defect's charge goes from +2 to 0, then −2. (+2/0) lies 0.09 eV above the valence-band top and 1.99 eV below the conduction-band bottom. It takes more than one electron at once (negative U), and there the charge +1 lies 0.22 eV higher. (0/−2) lies 1.24 eV above the valence-band top and 0.84 eV below the conduction-band bottom. It takes more than one electron at once (negative U), and there the charge −1 lies 0.18 eV higher with its hole self-trapped (and its self-interaction taken out).", "At a charge of −2, it has 3 Sn at 2.07 to 2.17 Å, and 2 O atoms have moved 0.6 to 0.7 Å away from it. At a charge of 0, it has 1 Sn at 1.91 Å. At a charge of +2, it has 2 Sn at 1.98 to 2.02 Å, and one Sn atom has moved 1.0 Å off its site.", "Formation energy, not settled: 1.90 eV with the Fermi level in mid-gap (1.72 eV at the valence-band top and 0.23 eV at the conduction-band bottom), under the conditions of growth that favour the defect most, with a chemical potential, counted from the element at 0 K, of −2.93 eV for O, in equilibrium with elemental Sn and solid SnO₂ from the Materials Project. These energies put the crystal 130 meV per atom above its competing phases of other formulas, so it is taken as level with them, which narrows the chemical potentials' range or fixes them.", "At a charge of −1 the defect can capture an electron from the conduction-band bottom, which frees 1.02 eV. Its luminescence isn't settled, since its levels aren't, so these numbers are only for information. The atoms then move, by 3.8 amu^½ Å in mass-weighted distance, and give 0.58 eV to phonons, so the emission peaks at 0.44 eV. Of that relaxation, 0.17 eV is the correction for the cell's size, mostly for the ions' polarisation beyond it. The motion and its forces are only those within the cell. By the forces that set off that motion, the phonons' mean energy is 51 meV, and so the Huang–Rhys factor is 11. That makes the band 0.40 eV wide at half its height in the cold, and 0.47 eV at 300 K. The two states' parabolas cross 0.08 eV up, which is the classical barrier to capture without light. Any error in HSE06's gap passes into these energies. This capture is at the level (−1/−2), 1.06 eV above the valence-band top and 1.02 eV below the conduction-band bottom. That isn't among the levels above, since the state at a charge of −1 misses being stable by 0.18 eV where it comes nearest. In that state the hole traps itself. 35% of its orbital is on one Sn, with 25% in all on two O nearby. The Sn's 4 bonds to O, of 2.17 to 2.38 Å, shorten by between 0.07 and 0.19 Å. The Sn moves 0.23 Å relative to those neighbours.", "At a charge of +2 at least one starting structure didn't settle, or rearranged the whole cell, and is left out. That near the valence-band top, and at so high a charge, (+2/0) may not lie in the gap at all, given the error of the correction for the cell's size.", "These further numbers aren't settled. Another state at a charge of +2 isn't counted, since the whole cell rearranged. If it is counted, then by r²SCAN+rVV10's own states, at +2, +1, 0, −1 and −2, without the trapped one, the uncounted state at a charge of +2 misses being stable by 0.11 eV.", "The remaining notes are on the crystal's structure and ground state.", "Another structure of this formula, a measured one (COD 1100021) in space group P4/nmm, lies 91 meV per atom below the crystal."], "on_the_method": {"known_error": "This sort of defect wasn't checked systematically, but donors' levels deeper than 0.1 eV were 0.4 eV from measured ones on average, and anion vacancies' 0.6 eV; formation energies were 0.5 eV off for Schottky and Frenkel pairs, nearly all in halides, and a like calculation of neutral oxygen vacancies was 0.8 eV off."}}, "run_times": {"this_property": ["Our DFT code, r²SCAN single point, 2 runs (4 atoms): 3 s (120 k-points) and 7 s (490 k-points) on 4 vCPUs (Intel Xeon 6975P-C).", "Our DFT code, r²SCAN single point with band energies, 3 runs (4 atoms, 120 k-points): from 3 s (bands at 20 k-points) to 8 s (bands at 151 k-points) on 4 vCPUs, summing to 15 s.", "Our DFT code, HSE06 single point with band energies (4 atoms, 120 k-points, bands at 5 k-points): 32 s on 16 vCPUs (AMD EPYC).", "Our DFT code, r²SCAN single point with band energies (4 atoms, 315 k-points, bands at 4 k-points): 5 s on 4 vCPUs (AMD EPYC).", "Our DFT code, r²SCAN DFPT Γ-point phonons, permittivity and Born charges with their ground state (4 atoms, 180 k-points, further k-points of its own for the field's response): 30 s on 4 vCPUs (Intel Xeon 6975P-C).", "pydefect, finite-size charge corrections, 23 runs: 2 to 4 s each on 4 vCPUs, summing to 63 s.", "Its runs, timed or not, include those on the perfect crystal, and any on an element, but not those behind its hull of competing phases."]}}